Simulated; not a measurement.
{"formula": "CsTb2Ag3Se5", "space_group": "Cmcm", "property": "relaxed structure and formation energy", "method": {"name": "r²SCAN+rVV10", "program": "our DFT code"}, "notes": ["A learned potential took the relaxation's first steps, and DFT finished it. No distortion of lower symmetry was looked for, except any that an order of spins or orbitals brings, so the crystal may be unstable against one.", "The hull is built from a list of measured and predicted phases of these elements, in the same method. Most of those were relaxed by a learned potential and then loosely by DFT, which in a few left the potential's cell as it was.", "A label such as Ag1 counts that element's sites, in the structure's order.", "The formation energy is relative to bcc Cs, fcc Ag, hcp Tb (taken without spin, though weak 5d moments would lower that metal by about 20 meV per atom in r²SCAN with 4f frozen) and trigonal Se.", "Our list of phases has no other structure of this formula, so none was compared.", "Tb is calculated as trivalent, with its 4f electrons held in the core, so their moment and levels are left out. Its PAW file is pslibrary's, regenerated with an added f projector that was set by agreement with VASP.", "Holding 4f in the core leaves false steps in formation energy from one lanthanide to the next. The energy above the hull mostly cancels these steps. A frozen 4f shell overstates the lanthanides' contraction. In our r²SCAN tests against measured cells, insulators' volumes were typically 2% too large with Pr or Nd and 1 to 2% too small with Dy to Tm, against 0.5% too large with Y, La or Lu.", "r²SCAN+rVV10 puts Cu's and Ag's filled d levels too high, so such a compound's gap is typically 0.6 to 1.1 eV too narrow, and can close."], "structure": {"cell": {"a": 4.266, "b": 15.398, "c": 17.423}, "sites": [["Cs", "4c", 0, 0.0605, 0.25], ["Ag", "4c", 0, 0.3434, 0.25], ["Ag", "8f", 0, 0.4178, 0.5405], ["Tb", "8f", 0, 0.1932, 0.5954], ["Se", "4c", 0, 0.7458, 0.25], ["Se", "8f", 0, 0.1807, 0.0698], ["Se", "8f", 0, 0.4316, 0.1168]], "relaxed_in": "r²SCAN+rVV10", "before_relaxation": {"source": "a measured one from the Crystallography Open Database", "space_group": "Cmcm", "cell": {"a": 4.278, "b": 15.429, "c": 17.426}, "sites": [["Cs", "4c", 0, 0.0615, 0.25], ["Ag", "4c", 0, 0.3442, 0.25], ["Ag", "8f", 0, 0.4178, 0.542], ["Tb", "8f", 0, 0.1929, 0.5953], ["Se", "4c", 0, 0.7469, 0.25], ["Se", "8f", 0, 0.1811, 0.0699], ["Se", "8f", 0, 0.4314, 0.1162]]}}, "values": {"formation_energy_eV_per_atom": -1.328, "energy_above_hull_meV_per_atom": 0, "band_gap_eV": 1.56, "gap_is_direct": true, "least_direct_gap_eV": 1.56, "density_g_per_cm3": 6.78, "volume_Å3_per_atom": 26.01, "magnetic_order_without_4f_moments": "none", "dimensions_of_bonding": 3, "is_polar": false, "nearest_neighbours_Å": {"Ag–Se": 2.61, "Tb–Se": 2.85, "Cs–Se": 3.56}, "neighbours": {"Cs": "8 Se (2 at 3.56, 2 at 3.64 and 4 at 3.72 Å)", "Ag1": "4 Se (2 at 2.61 and 2 at 2.69 Å) and 4 Tb at 3.48 Å [AgSe₄ tetrahedron, angles 107 to 119°]", "Ag2": "4 Se (3 at 2.67 and 1 at 2.75 Å) and 1 Ag at 2.90 Å [AgSe₄ tetrahedron, angles 104 to 115°]", "Tb": "6 Se at 2.85 to 2.92 Å and 2 Ag at 3.48 Å [TbSe₆ octahedron, angles 84 to 96°]", "Se1": "2 Ag at 2.61 Å, 2 Tb at 2.85 Å and 2 Cs at 3.56 Å", "Se2": "2 Ag at 2.67 Å, 3 Tb (1 at 2.89 and 2 at 2.92 Å) and 1 Cs at 3.64 Å", "Se3": "3 Ag (1 at 2.67, 1 at 2.69 and 1 at 2.75 Å), 2 Tb at 2.90 Å and 2 Cs at 3.72 Å"}, "shortest_distances_of_other_pairs_Å": {"Cs–Ag": 3.97}, "lowest_mixture_of_other_formulas": [{"formula": "CsTb3Se5", "space_group": "Pnma", "share_of_atoms": 0.545, "formation_energy_eV_per_atom": -2.152, "structure_is_by_analogy": true}, {"formula": "CsAg5Se3", "space_group": "P4_2/mnm", "share_of_atoms": 0.273, "formation_energy_eV_per_atom": -0.399, "structure_is_from": "the Materials Project"}, {"formula": "Ag2Se", "space_group": "P2_12_12_1", "share_of_atoms": 0.182, "formation_energy_eV_per_atom": -0.125, "structure_is_from": "the Materials Project"}], "energy_above_that_mixture_meV_per_atom": -22}, "measured": ["Measured at an unlisted temperature: a = 4.278 Å, b = 15.429 Å and c = 17.426 Å (Huang and Ibers, Journal of Solid State Chemistry, 2001; COD 1510003). The relaxed volume is 0.5% smaller. In the measured cell, the relaxed fractional coordinates put every atom within 0.03 Å of its measured place.", "Measured: volume 26.14 Å³/atom (diffraction)."], "notes_on_the_results": {"notes": ["Through its 4 Se, Ag1 shares edges with 4 Tb, and corners with 6 Ag (Ag–Se–Ag 110 to 150°). Through its 4 Se, Ag2 shares edges with 1 Ag and 3 Tb, and corners with 4 Ag (Ag–Se–Ag 106 to 150°) and 4 Tb. Through its 6 Se, Tb shares edges with 5 Ag and 4 Tb, and corners with 4 Ag and 1 Tb (Tb–Se–Tb 142°). That count leaves out Cs.", "The relaxed crystal is itself among the listed phases, one from the Materials Project, and the Materials Project or the COD lists a sample in its space group.", "No moments survive from a start with parallel spins.", "The band gap is direct, at Γ."], "on_the_method": {"known_error": "On compounds with a large volume per atom in our tests, it missed measured formation enthalpies by 0.06 eV per atom and volumes by 1.7% on average. Its competing phases and elements may have used any of our builds. Put on one zero, their energies agreed within 0.13 meV per atom in nine of ten, but about one magnetic run in fifty ended in another state."}}, "run_times": {"relaxation_and_ground_state": ["The learned potential PET-OMat, first guess at the structure, which DFT may not use (22 atoms): 12 s on 4 vCPUs (AMD EPYC).", "Our DFT code, r²SCAN+rVV10 single point, 2 runs (22 atoms): 19 s (20 k-points, spin-polarised) and 20 s (80 k-points) on 16 vCPUs (AMD EPYC).", "Our DFT code, r²SCAN+rVV10 relaxation (22 atoms, 20 k-points, 5 steps): 16 s on 16 vCPUs (AMD EPYC).", "Our DFT code, r²SCAN+rVV10 single point with band energies (22 atoms, 20 k-points, bands at 28 k-points): 13 s on 16 vCPUs (AMD EPYC).", "Our DFT code, r²SCAN+rVV10 single point with band energies (22 atoms, 20 k-points, bands at 4 k-points): 24 s on 4 vCPUs (Intel Xeon).", "Together these used 21 vCPU-minutes."]}}